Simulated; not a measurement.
{"formula": "C9H7N3", "space_group": "P-1", "property": "effective masses", "method": {"name": "r²SCAN+rVV10 without spin–orbit coupling or phonons, as the bare bands' conductivity masses, averaged over each edge's carriers at 300 K", "program": "The DFT code and BoltzTraP2 26.3.1"}, "notes": ["A carrier's mass is the harmonic mean over directions.", "The distance to the next band is the least at one k-point, among the states within 0.1 eV of the edge.", "A density-of-states mass gives the effective density of states at 300 K, and can lie under the conductivity mass where a band isn't parabolic.", "Coordinates of k are in the reciprocal axes of the conventional cell.", "The remaining notes are on the crystal's structure and ground state.", "In a crystal of molecules, the gap in r²SCAN+rVV10 was typically 35 to 45% narrower than by G₀W₀ in our tests."], "caution": "Some of these results are doubtful; see the notes after them.", "structure": {"cell": {"a": 3.785, "b": 8.644, "c": 12.013, "alpha": 98.89, "beta": 90.57, "gamma": 98.13}, "sites": [["C", "2i", 0.0432, 0.3651, 0.145], ["C", "2i", 0.034, 0.1499, 0.227], ["C", "2i", 0.0311, 0.9056, 0.3145], ["C", "2i", 0.1232, 0.0654, 0.3106], ["C", "2i", 0.1488, 0.761, 0.9281], ["C", "2i", 0.1559, 0.895, 0.8775], ["C", "2i", 0.1585, 0.8392, 0.4047], ["C", "2i", 0.1834, 0.2017, 0.7679], ["C", "2i", 0.346, 0.4101, 0.3337], ["H", "2i", 0.1111, 0.4881, 0.1362], ["H", "2i", 0.1784, 0.4184, 0.4072], ["H", "2i", 0.267, 0.7517, 1.0085], ["H", "2i", 0.2772, 0.0136, 0.9115], ["H", "2i", 0.288, 0.1312, 0.3816], ["H", "2i", 0.4261, 0.5273, 0.3123], ["H", "2i", 0.419, 0.6404, 0.6455], ["N", "2i", 0.1509, 0.3121, 0.2372], ["N", "2i", 0.265, 0.7821, 0.4771], ["N", "2i", 0.3634, 0.2918, 0.8339]], "relaxed_in": "r²SCAN+rVV10", "starting_structure": "a measured one from the Crystallography Open Database"}, "values": {"electron_mass_mₑ": 2.1, "electron_masses_by_direction_mₑ": {"at 7° from c": 1.0, "at 14° from a": 3.8, "at 16° from the normal to the ac plane": 5.3}, "electron_density_of_states_mass_mₑ": 2.3, "effective_density_of_conduction_states_at_300_K_per_cm3": 8.9e+19, "conduction_bottom_at": "zone-boundary point k = (0.5, −0.5, 0)", "distance_to_the_next_conduction_band_eV": 0.35, "hole_mass_mₑ": 6.6, "hole_masses_by_direction_mₑ": {"at 4° from a": 3.4, "at 13° from c": 10, "at 13° from the normal to the ac plane": 17}, "hole_density_of_states_mass_mₑ": 5.2, "effective_density_of_valence_states_at_300_K_per_cm3": 3e+20, "valence_top_at": "zone-boundary point k = (0, 0.5, −0.5)", "distance_to_the_next_valence_band_eV": 0.03}, "ground_state": {"method": "r²SCAN+rVV10", "program": "dft", "energy_above_hull_meV_per_atom": 297, "magnetic_order": "none"}, "notes_on_the_results": {"notes": ["The remaining notes are on the crystal's structure and ground state.", "Its volume ends 5% smaller than in the measured structure from which it began. The calculation leaves out thermal and zero-point expansion."], "on_the_method": {"known_error": "We have no test on crystals of molecules or on bands as narrow as its holes', whose masses depend strongly on the functional, and whose real carriers often hop as small polarons."}}, "run_times": {"this_property": ["r²SCAN+rVV10 single point with band energies, 5 runs (38 atoms, 30 k-points): from 12 s (bands at 83 k-points) to 26 s (bands at 263 k-points) on 16 vCPUs, summing to 83 s.", "BoltzTraP2, band interpolation and Boltzmann transport (38 atoms, 4 bands, 604 irreducible k-points): 7 s on 4 vCPUs (AMD EPYC).", "Together these used 23 vCPU-minutes."]}}